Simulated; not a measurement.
{"formula": "Rb3BiSe3", "space_group": "P2_13", "property": "effective masses", "method": {"name": "r²SCAN+rVV10 without spin–orbit coupling or phonons, as the bare bands' conductivity masses, averaged over each edge's carriers at 300 K", "program": "The DFT code and BoltzTraP2 26.3.1"}, "notes": ["The distance to the next band is the least at one k-point, among the states within 0.1 eV of the edge.", "Spin–orbit coupling on its heavy atoms can change the masses markedly.", "Coordinates of k are in the reciprocal axes of the conventional cell.", "The remaining notes are on the crystal's structure and ground state.", "Without spin–orbit coupling, the gap in r²SCAN+rVV10 of a compound of Pb, Bi or Po can be far wider than the real one, as it is in PbTe and Bi₂Te₃.", "With spin–orbit coupling a gap in r²SCAN+rVV10 is usually too narrow, so it needn't be nearer the real one than the gap without."], "caution": "Some of these results are doubtful; see the notes after them.", "structure": {"cell": {"a": 10.08}, "sites": [["Rb", "4a", 0.07, 0.07, 0.07], ["Rb", "4a", 0.3141, 0.3141, 0.3141], ["Rb", "4a", 0.8239, 0.8239, 0.8239], ["Bi", "4a", 0.5343, 0.5343, 0.5343], ["Se", "12b", 0.0015, 0.2177, 0.3893]], "relaxed_in": "r²SCAN+rVV10", "starting_structure": "a calculated one from the Materials Project"}, "values": {"electron_mass_mₑ": 2.8, "electron_density_of_states_mass_mₑ": 8.7, "effective_density_of_conduction_states_at_300_K_per_cm3": 6.4e+20, "conduction_bottom_at": "near k = (0.35, 0, 0)", "distance_to_the_next_conduction_band_eV": 0.0, "hole_mass_mₑ": 9.8, "hole_density_of_states_mass_mₑ": 13, "effective_density_of_valence_states_at_300_K_per_cm3": 1.1e+21, "valence_top_at": "near k = (0.35, 0, 0)", "distance_to_the_next_valence_band_eV": 0.0}, "ground_state": {"method": "r²SCAN+rVV10", "program": "dft", "energy_above_hull_meV_per_atom": 0, "magnetic_order": "none"}, "notes_on_the_results": {"notes": ["The remaining notes are on the crystal's structure and ground state.", "The ground state's band edges weren't searched for again with spin–orbit coupling, so its gap with that may be too wide."], "on_the_method": {"known_error": "We have no test on bands as narrow as its holes', whose masses depend strongly on the functional, and whose real carriers often hop as small polarons."}}, "run_times": {"this_property": ["r²SCAN+rVV10 single point with band energies, 7 runs (28 atoms, 3×3×3 k-mesh): from 14 s (bands at 2 k-points) to 4.9 min (bands at 320 k-points) on 16 vCPUs (AMD EPYC), summing to 16 min.", "BoltzTraP2, band interpolation and Boltzmann transport (28 atoms, 20 bands, 243 irreducible k-points): 5 s on 4 vCPUs (AMD EPYC).", "Together these used 4.2 vCPU-hours."]}}